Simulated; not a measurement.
{"formula": "Ba3Ho2P4S16", "space_group": "Pbcn", "property": "formation and cohesive energy", "units": {"formation energy": "eV per atom"}, "notes": ["These energies are for 0 K, without zero-point motion, and without spin–orbit coupling unless their method names it.", "The starting structure is a measured one from the Crystallography Open Database, with 100 atoms in the primitive cell.", "Our PAW files hold the 4f electrons of Ho in the core, as those of a trivalent ion, so its 4f moments and levels are left out unless a method treats that shell by name.", "A method without structure_from relaxed the crystal itself. Its time sums all of its runs on this crystal, with any search of magnetic orders. A method with structure_from starts from that ground state, whose runs its time leaves out, and so does one with relaxed_again_from, which then relaxes the crystal by its own method. Runs on elements and free atoms, which many crystals share, are mostly left out too. Machines differ, so like runs' times can differ severalfold. K-points are counted before symmetry."], "calculated": {"the local density approximation": [{"method": "LDA", "program": "our DFT code", "notes": ["Its PAW files were made for PBE, and in tests two programs' LDA formation energies typically differed by 0.01 eV per atom, and by 0.02 in oxides."], "values": {"formation energy": -1.246}, "vCPU_hours": 6.0, "longest_run": "Our DFT code, LDA single point with band energies (100 atoms, 4 k-points, bands at 37 k-points): 11 min on 16 vCPUs (AMD EPYC)"}], "GGAs": [{"method": "BLYP", "program": "our DFT code", "values": {"formation energy": -1.192}, "vCPU_hours": 5.2, "longest_run": "Our DFT code, BLYP relaxation (100 atoms, 4 k-points, 10 steps): 11 min on 16 vCPUs (Intel Xeon)"}, {"method": "PBE", "program": "VASP 6.6.1", "values": {"formation energy": -1.187}}, {"method": "PBE", "program": "our DFT code", "values": {"formation energy": -1.19}, "vCPU_hours": 6.8, "longest_run": "Our DFT code, PBE single point with band energies (100 atoms, 4 k-points, bands at 36 k-points): 7.6 min on 16 vCPUs (Intel Xeon)"}, {"method": "PBEsol", "program": "our DFT code", "values": {"formation energy": -1.221}, "vCPU_hours": 7.9, "longest_run": "Our DFT code, PBEsol single point with band energies (100 atoms, 4 k-points, bands at 37 k-points): 12 min on 16 vCPUs (AMD EPYC)"}, {"method": "PBEsol", "program": "VASP 6.6.1", "values": {"formation energy": -1.218}}, {"method": "revPBE", "program": "our DFT code", "values": {"formation energy": -1.134}, "vCPU_hours": 7.6, "longest_run": "Our DFT code, revPBE single point with band energies (100 atoms, 4 k-points, bands at 25 k-points): 7.7 min on 16 vCPUs (AMD EPYC)"}, {"method": "RPBE", "program": "our DFT code", "values": {"formation energy": -1.13}, "vCPU_hours": 8.7, "longest_run": "Our DFT code, RPBE single point with band energies (100 atoms, 4 k-points, bands at 19 k-points): 13 min on 16 vCPUs (Intel Xeon)"}], "GGAs with dispersion forces": [{"method": "BEEF-vdW", "program": "VASP 6.6.1", "values": {"formation energy": -1.23}}, {"method": "optB86b-vdW", "program": "VASP 6.6.1", "values": {"formation energy": -1.255}}, {"method": "optB88-vdW", "program": "VASP 6.6.1", "values": {"formation energy": -1.274}}, {"method": "PBE+D3", "program": "our DFT code", "values": {"formation energy": -1.248}, "vCPU_hours": 5.9, "longest_run": "Our DFT code, PBE+D3 single point with band energies (100 atoms, 4 k-points, bands at 37 k-points): 13 min on 16 vCPUs (AMD EPYC)"}, {"method": "rev-vdW-DF2", "program": "VASP 6.6.1", "values": {"formation energy": -1.249}}, {"method": "revPBE+D3", "program": "our DFT code", "values": {"formation energy": -1.264}, "vCPU_hours": 4.9, "longest_run": "Our DFT code, revPBE+D3 single point with band energies (100 atoms, 4 k-points, bands at 37 k-points): 8.5 min on 16 vCPUs (Intel Xeon)"}, {"method": "rVV10", "program": "VASP 6.6.1", "values": {"formation energy": -1.233}}, {"method": "vdW-DF-cx", "program": "VASP 6.6.1", "values": {"formation energy": -1.25}}, {"method": "vdW-DF2", "program": "VASP 6.6.1", "values": {"formation energy": -1.266}}, {"method": "vdW-DF3-opt2", "program": "VASP 6.6.1", "values": {"formation energy": -1.251}}], "meta-GGAs": [{"method": "LAK", "program": "VASP 6.6.1", "values": {"formation energy": -1.383}, "notes_on_the_results": {"notes": ["Its formation energy is from bcc Ba (space group Im-3m), hcp Ho (space group P6_3/mmc, with weak ferromagnetic 5d moments in LAK), black P (space group Cmce; measured enthalpies usually start from red P or else from white P, which lies higher) and orthorhombic S₈ (space group Fddd)."]}}, {"method": "MS2", "program": "VASP 6.6.1", "values": {"formation energy": -1.305}}, {"method": "revTPSS", "program": "VASP 6.6.1", "notes": ["In our tests this functional took one or more elements, which it isn't run on, to energies that seem too low by over 0.1 eV per atom. A compound could do the same."], "values": {"formation energy": -1.249}}, {"method": "r²SCAN", "program": "our DFT code", "values": {}, "vCPU_hours": 2.7, "longest_run": "Our DFT code, r²SCAN single point (100 atoms, 4 k-points, spin-polarised): 3.4 min on 16 vCPUs (Intel Xeon)", "notes_on_the_results": {"notes": ["Its formation energy is from bcc Ba (space group Im-3m), hcp Ho (space group P6_3/mmc; taken without spin, though weak 5d moments would lower it by about 20 meV per atom), black P (space group Cmce; measured enthalpies usually start from red P or else from white P, which lies higher) and orthorhombic S₈ (space group Fddd)."]}}, {"method": "r²SCAN", "program": "VASP 6.6.1", "values": {}, "notes_on_the_results": {"notes": ["Its formation energy is from bcc Ba (space group Im-3m), hcp Ho (space group P6_3/mmc; taken without spin, though weak 5d moments would lower it by about 20 meV per atom), black P (space group Cmce; measured enthalpies usually start from red P or else from white P, which lies higher) and orthorhombic S₈ (space group Fddd)."]}}, {"method": "r²SCAN+D3", "program": "our DFT code", "values": {"formation energy": -1.4}, "vCPU_hours": 2.6, "longest_run": "Our DFT code, r²SCAN+D3 single point with band energies (100 atoms, 4 k-points, bands at 36 k-points): 2.2 min on 16 vCPUs (AMD EPYC)", "notes_on_the_results": {"notes": ["Its formation energy is from bcc Ba (space group Im-3m), hcp Ho (space group P6_3/mmc, with weak ferromagnetic 5d moments in r²SCAN+D3), black P (space group Cmce; measured enthalpies usually start from red P or else from white P, which lies higher) and orthorhombic S₈ (space group Fddd)."]}}, {"method": "r²SCAN+D4", "program": "our DFT code", "values": {"formation energy": -1.395}, "vCPU_hours": 2.2, "longest_run": "Our DFT code, r²SCAN+D4 single point with band energies (100 atoms, 4 k-points, bands at 20 k-points): 1.9 min on 16 vCPUs (Intel Xeon)", "notes_on_the_results": {"notes": ["Its formation energy is from bcc Ba (space group Im-3m), hcp Ho (space group P6_3/mmc, with weak ferromagnetic 5d moments in r²SCAN+D4), black P (space group Cmce; measured enthalpies usually start from red P or else from white P, which lies higher) and orthorhombic S₈ (space group Fddd)."]}}, {"method": "r²SCAN+rVV10", "program": "our DFT code", "values": {}, "vCPU_hours": 3.3, "longest_run": "Our DFT code, r²SCAN+rVV10 single point with band energies (100 atoms, 4 k-points, bands at 17 k-points): 2.9 min on 16 vCPUs (Intel Xeon)", "notes_on_the_results": {"notes": ["Its formation energy is from bcc Ba (space group Im-3m), hcp Ho (space group P6_3/mmc; taken without spin, though weak 5d moments would lower it by about 20 meV per atom), black P (space group Cmce; measured enthalpies usually start from red P or else from white P, which lies higher) and orthorhombic S₈ (space group Fddd)."]}}, {"method": "SCAN", "program": "VASP 6.6.1", "values": {"formation energy": -1.382}, "notes_on_the_results": {"notes": ["Its formation energy is from bcc Ba (space group Im-3m), hcp Ho (space group P6_3/mmc, with weak ferromagnetic 5d moments in SCAN), black P (space group Cmce; measured enthalpies usually start from red P or else from white P, which lies higher) and orthorhombic S₈ (space group Fddd)."]}}], "hybrid functionals": [{"method": "B3LYP", "program": "our DFT code", "values": {"formation energy": -1.334}, "vCPU_hours": 186, "longest_run": "Our DFT code, B3LYP relaxation (100 atoms, 2 k-points, 11 steps): 4.2 h on 32 vCPUs (AMD EPYC)", "notes_on_the_results": {"notes": ["Its formation energy is from bcc Ba (space group Im-3m), hcp Ho (space group P6_3/mmc, with weak antiferromagnetic 5d moments in B3LYP), black P (space group Cmce; measured enthalpies usually start from red P or else from white P, which lies higher) and orthorhombic S₈ (space group Fddd)."]}}, {"method": "HSE06", "program": "our DFT code", "values": {"formation energy": -1.323}, "vCPU_hours": 266, "longest_run": "Our DFT code, HSE06 relaxation (100 atoms, 2 k-points, 6 steps): 5.6 h on 32 vCPUs (Intel Xeon)", "notes_on_the_results": {"notes": ["Its formation energy is from bcc Ba (space group Im-3m), hcp Ho (space group P6_3/mmc, with weak ferromagnetic 5d moments in HSE06), black P (space group Cmce; measured enthalpies usually start from red P or else from white P, which lies higher) and orthorhombic S₈ (space group Fddd)."]}}, {"method": "HSE06+D3", "program": "our DFT code", "values": {"formation energy": -1.398}, "vCPU_hours": 53, "longest_run": "Our DFT code, HSE06 single point with band energies (100 atoms, 2 k-points, bands at 2 k-points): 55 min on 32 vCPUs (AMD EPYC)", "notes_on_the_results": {"notes": ["Its formation energy is from bcc Ba (space group Im-3m), hcp Ho (space group P6_3/mmc, with weak ferromagnetic 5d moments in HSE06+D3), black P (space group Cmce; measured enthalpies usually start from red P or else from white P, which lies higher) and orthorhombic S₈ (space group Fddd)."]}}, {"method": "HSEsol", "program": "our DFT code", "values": {"formation energy": -1.352}, "vCPU_hours": 247, "longest_run": "Our DFT code, HSEsol relaxation (100 atoms, 2 k-points, 6 steps): 5.5 h on 32 vCPUs (Intel Xeon)", "notes_on_the_results": {"notes": ["Its formation energy is from bcc Ba (space group Im-3m), hcp Ho (space group P6_3/mmc, with weak ferromagnetic 5d moments in HSEsol), black P (space group Cmce; measured enthalpies usually start from red P or else from white P, which lies higher) and orthorhombic S₈ (space group Fddd)."]}}, {"method": "PBE0", "program": "our DFT code", "values": {}, "vCPU_hours": 192, "longest_run": "Our DFT code, PBE0 relaxation (100 atoms, 2 k-points, 6 steps): 4.2 h on 32 vCPUs (Intel Xeon)", "notes_on_the_results": {"notes": ["Its formation energy is from bcc Ba (space group Im-3m), hcp Ho (space group P6_3/mmc, with weak ferrimagnetic 5d moments in PBE0), black P (space group Cmce; measured enthalpies usually start from red P or else from white P, which lies higher) and orthorhombic S₈ (space group Fddd)."]}}, {"method": "r²SCAN0", "program": "our DFT code", "values": {"formation energy": -1.453}, "vCPU_hours": 203, "longest_run": "Our DFT code, r²SCAN0 single point with band energies (100 atoms, 2 k-points, bands at 2 k-points): 3.3 h on 32 vCPUs (Intel Xeon)", "notes_on_the_results": {"notes": ["Its formation energy is from bcc Ba (space group Im-3m), hcp Ho (space group P6_3/mmc, with weak ferromagnetic 5d moments in r²SCAN0), black P (space group Cmce; measured enthalpies usually start from red P or else from white P, which lies higher) and orthorhombic S₈ (space group Fddd)."]}}, {"method": "r²SCANh", "program": "our DFT code", "values": {"formation energy": -1.412}, "vCPU_hours": 120, "longest_run": "Our DFT code, r²SCANh relaxation (100 atoms, 2 k-points, 5 steps): 2.6 h on 32 vCPUs (AMD EPYC)", "notes_on_the_results": {"notes": ["Its formation energy is from bcc Ba (space group Im-3m), hcp Ho (space group P6_3/mmc, with weak ferromagnetic 5d moments in r²SCANh), black P (space group Cmce; measured enthalpies usually start from red P or else from white P, which lies higher) and orthorhombic S₈ (space group Fddd)."]}}]}, "without_a_value": [{"methods": ["HSE06 in VASP"], "why": "Our set-up doesn't run it."}, {"methods": ["AM05 in VASP"], "why": "It ran, and gave no value of this that we count. Its report says: Elemental S couldn't be calculated in AM05, so there is no formation energy."}, {"methods": ["r²SCAN in ABINIT"], "why": "Our set-up doesn't run it."}, {"methods": ["r²SCAN-L in VASP"], "why": "Our set-up doesn't run it."}, {"methods": ["OFR2 in VASP"], "why": "Our set-up doesn't run it."}], "notes_on_the_results": {"notes_on_several_methods": [{"methods": ["LDA", "BLYP", "PBE", "PBEsol", "revPBE", "RPBE", "BEEF-vdW", "optB86b-vdW", "optB88-vdW", "PBE+D3", "rev-vdW-DF2", "revPBE+D3", "rVV10", "vdW-DF-cx", "vdW-DF2", "vdW-DF3-opt2", "MS2", "revTPSS"], "note": "Its formation energy is from bcc Ba (space group Im-3m), hcp Ho (space group P6_3/mmc), black P (space group Cmce; measured enthalpies usually start from red P or else from white P, which lies higher) and orthorhombic S₈ (space group Fddd)."}]}}